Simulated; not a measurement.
{"formula": "Tl3ThSb3Se8", "space_group": "R-3m", "property": "orbital make-up of the electronic states", "method": {"name": "r²SCAN+rVV10, with Löwdin's projections of the states", "program": "our DFT code", "known_error": "In our tests on 61 crystals, our DFT code and VASP agreed within 0.05 eV on a centre and 1 point on a share nine times in ten, but another choice of orbitals often changes a share by 10 to 60% of itself, and typically moves a centre by 0.1 eV, or by 0.3 for an early metal's d and 0.7 for a metal's p."}, "notes": ["Our DFT code projects the states on free atoms' orbitals, made orthogonal by Löwdin's method, and our own script averages over energy, so counts and shares are approximate.", "A shell's centre is the mean energy of the middle 80% of its filled states, over all its element's atoms, and its marks are the means around their 10% and 90% points. Its count includes its share of the bonds, so a formally empty shell has one too.", "Energies are from the valence-band top, and states are counted down to −12 eV, or −17 for Tl 6s, Tl 6p, Th 6d, Sb 5s, Sb 5p and Se 4p. A shell may have gaps between its marks, so its centre is a mean and needn't be a level. Weight in a distant band can pull a mark far out, and the centre too.", "The shares of the highest filled and the lowest empty state are means over any states that are degenerate with them. Those within 0.3 eV can differ, since a flatter band nearby can outweigh that state.", "In reality the 5f states of Th are much changed by spin–orbit coupling and by correlation, which are left out, so their figures are only a rough guide.", "The rest of the states lies in shells that aren't named, such as most elements' outer s, or in no orbital, as between the atoms. Most metals' empty p shells aren't projected on, so their neighbours' counts and shares take in part of that weight.", "The d shell of Th is wide enough to take in part of the neighbours' states, so its weight in the filled states can be too high.", "The f shell of Th is empty in the free atom, so its count is mixed in from other states, and its weight in the filled states depends much on the projection.", "r²SCAN puts the empty f levels of Th too low, so their share of the lowest empty states can be too high.", "The remaining notes are on the crystal's structure and ground state.", "The ground state's two gaps alone don't show whether spin–orbit coupling has inverted the bands.", "With spin–orbit coupling a gap in r²SCAN+rVV10 is usually too narrow, unless the bands are inverted, so it needn't be nearer the real one than the gap without."], "caution": "The crystal's structure or ground state is in some doubt; see the notes after the results.", "values": {"filled_shells": {"Tl 6s": {"electrons_per_atom": 1.9, "centre_eV": -4.95, "lower_mark_eV": -6.3, "upper_mark_eV": -1.2}, "Tl 6p": {"electrons_per_atom": 1.0, "centre_eV": null, "lower_mark_eV": null, "upper_mark_eV": -1.2}, "Th 6d": {"electrons_per_atom": 2.3, "centre_eV": null, "lower_mark_eV": null, "upper_mark_eV": -0.9}, "Th 5f": {"electrons_per_atom": 0.6, "centre_eV": -1.69, "lower_mark_eV": -3.7, "upper_mark_eV": -0.9}, "Sb 5s": {"electrons_per_atom": 1.9, "centre_eV": -8.43, "lower_mark_eV": -12.4, "upper_mark_eV": -1.0}, "Sb 5p": {"electrons_per_atom": 2.4, "centre_eV": null, "lower_mark_eV": null, "upper_mark_eV": -2.6}, "Se 4p": {"electrons_per_atom": 4.5, "centre_eV": -2.64, "lower_mark_eV": -5.5, "upper_mark_eV": -1.0}}, "shares_within_0.3_eV_of_the_valence_band_top_percent": {"Se 4p": 52, "Tl 6s": 16, "Sb 5s": 13, "Th 6d": 9, "Sb 5p": 4, "Tl 6p": 2, "the rest": 3}, "shares_within_0.3_eV_of_the_conduction_band_bottom_percent": {"Tl 6p": 40, "Sb 5p": 28, "Se 4p": 9, "Th 5f": 3, "Tl 6s": 1, "Sb 5s": 1, "the rest": 18}, "shares_of_the_highest_filled_state_percent": {"Se 4p": 51, "Tl 6s": 19, "Sb 5s": 14, "Th 6d": 12, "the rest": 3}, "shares_of_the_lowest_empty_state_percent": {"Tl 6p": 44, "Sb 5p": 30, "Th 5f": 3, "Se 4p": 3, "the rest": 20}}, "structure": {"cell": {"a": 8.338, "c": 22.558}, "sites": [["Tl", "9d", 0.5, 0, 0.5], ["Th", "3a", 0, 0, 0], ["Sb", "9e", 0.5, 0, 0], ["Se", "6c", 0, 0, 0.2622], ["Se", "18h", 0.1643, 0.8357, 0.5953]], "relaxed_in": "r²SCAN+rVV10", "starting_structure": "a calculated one from the Alexandria database"}, "ground_state": {"method": "r²SCAN+rVV10", "program": "our DFT code", "energy_above_hull_meV_per_atom": 33, "magnetic_order": "none"}, "notes_on_the_results": {"notes": ["Part of Tl 6p lies far down, among the s bands, which pull its lower mark down to −13.2 eV, and can pull its centre too, which comes out at −4.68 eV, so neither is given as a value.", "Part of Th 6d lies far down, among the s bands, which pull its lower mark down to −12.7 eV, and can pull its centre too, which comes out at −3.94 eV, so neither is given as a value.", "Part of Sb 5p lies far down, among the s bands, which pull its lower mark down to −10.8 eV, and can pull its centre too, which comes out at −4.38 eV, so neither is given as a value.", "These states are calculated without spin–orbit coupling, which would split Sb 5p, Se 4p, Th 5f, Th 6d and Tl 6p, and could mix or swap the make-up of the band edges.", "The remaining notes are on the crystal's structure and ground state.", "In r²SCAN+rVV10, a gap as narrow as this crystal's is often half the real one, or less."]}, "run_times": {"this_property": ["Our DFT code, r²SCAN+rVV10 single point with density of states (15 atoms, 5×5×5 k-mesh, 8×8×8 k-mesh for the density of states): 62 s on 16 vCPUs (Intel Xeon)."]}}